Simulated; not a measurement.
{"formula": "MnFe3Al2", "space_group": "Cmmm", "property": "surface energy and work function", "of": {"face": "(0 1 0)", "termination": "FeAl, with MnFe at 1.91 Å beneath it as cut"}, "method": {"name": "r²SCAN on a slab", "program": "dft", "known_error": "In our r²SCAN tests on four faces of Fe and Ni, work functions were 0.25 to 1.0 eV too low, and Fe's mean surface energy matched measurement; other magnets' are untested."}, "notes": ["The slab was started in the crystal's magnetic order, and no other was tried at the face.", "The surface stress is rough: in our test on one face of a metal, it went from 0.8 to 1.9 N/m with the mesh and the thickness.", "The moments are sizes, for each element's outermost atoms, however deep those lie. Each is within a sphere whose radius is about 0.4 of its atom's shortest bond, so a change in that bond at the face changes the value by that alone.", "The cut breaks 30.5 Fe–Al (2.75 Å), 15.3 Al–Al (2.68 Å) and 15.3 Fe–Fe (2.59 Å) bonds per nm², for the two new faces together.", "The slab is bare and stoichiometric. A learned potential (PET-OMat) chose its cut and starting positions, from which r²SCAN relaxed it. A reconstruction may have been missed, and no other thickness was tried.", "The remaining notes are on the crystal's structure and ground state.", "r²SCAN puts the magnetic metals Cr, Fe and Co too low in energy beside many of their compounds, so one that has been made can seem unstable, most of all where that element is among its competing phases.", "r²SCAN can give a metal moments that are too large, or that the real one lacks, and can choose the wrong order."], "caution": "The crystal's structure or ground state is in some doubt; see the notes after the results.", "values": {"surface_energy_J_per_m2": 1.78, "work_function_eV": 4.57, "tensile_surface_stress_averaged_over_directions_N_per_m": 1.3, "outer_atoms_move_out_from_slab_middle_A": {"Al": 0.1, "Fe": -0.16}, "moment_within_spheres_of_topmost_atoms_μB": {"Fe": 2.75, "Mn": 3.11}, "their_moment_within_spheres_in_the_crystal_μB": {"Fe": 2.55, "Mn": 3.11}}, "structure": {"cell": {"a": 3.451, "b": 11.605, "c": 3.796}, "sites": [["Mn", "2a", 0, 0, 0], ["Fe", "2c", 0.5, 0, 0.5], ["Fe", "4j", 0, 0.1669, 0.5], ["Al", "4i", 0, 0.3385, 0]], "relaxed_in": "r²SCAN", "starting_structure": "a calculated one from the Alexandria database", "slab": {"atoms": 18, "thickness_A": 17.4, "surface_cell": {"a": 3.8, "b": 3.45, "gamma": 90.0}}}, "ground_state": {"method": "r²SCAN", "program": "dft", "energy_above_hull_meV_per_atom": 66, "magnetic_order": "ferromagnetic"}, "notes_on_the_results": {"notes": ["The remaining notes are on the crystal's structure and ground state.", "The crystal's relaxation moved far from the starting structure."]}, "run_times": {"this_property": ["The learned potential PET-OMat, first guess at the structure, which DFT may not use (6 atoms): 13 s on 4 vCPUs (AMD EPYC).", "The learned potential PET-OMat, screening and relaxations of candidate slabs, 3 runs (at most 96 atoms): from 37 s (1 face) to 3.3 min (14 faces) on 16 vCPUs, summing to 4.6 min.", "r²SCAN relaxation in a fixed cell (18 atoms, 110 k-points, spin-polarised, cell with vacuum, 5 steps): 4 s on one H100 GPU.", "r²SCAN relaxation in a fixed cell, 3 runs (spin-polarised, cell with vacuum): from 79 s (24 atoms, 66 k-points, 5 steps) to 2.4 min (48 atoms, 36 k-points, 6 steps) on 16 vCPUs (AMD EPYC), summing to 5.1 min.", "r²SCAN single point, 2 runs (spin-polarised): 92 s (18 atoms, 240 k-points, cell with vacuum) and 92 s (6 atoms, 2,880 k-points) on 4 vCPUs (Intel Xeon 6975P-C).", "r²SCAN single point, 6 runs (spin-polarised): from 26 s (6 atoms, 2,592 k-points) to 1.8 min (24 atoms, 144 k-points, cell with vacuum) on 16 vCPUs (AMD EPYC), summing to 6.3 min.", "Together these used 4.5 vCPU-hours and 4 s of an H100.", "These runs were for 4 cuts of its faces together."]}}